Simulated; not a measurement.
{"formula": "Ba4Ta2O9", "space_group": "P6_3/m", "property": "point defect", "of": {"defect": "Ba vacancy", "site": ["Ba", "4f", "1/3", "2/3", 0.1336]}, "method": {"name": "r²SCAN supercell at one k-point, searched from several starting structures in PBEsol, corrected for its size, and set against HSE06's band edges", "program": "VASP 6.6.1, with our DFT code for the band edges and the permittivity, and pydefect 0.10.1 for the correction", "known_error": "This sort of defect wasn't checked systematically, but donors' levels deeper than 0.1 eV were 0.4 eV from measured ones on average, and anion vacancies' 0.6 eV; formation energies were 0.5 eV off for Schottky and Frenkel pairs, nearly all in halides, and a like calculation of neutral oxygen vacancies was 0.8 eV off."}, "notes": ["Only the nearest neighbours are listed, so longer bonds may be left out.", "The remaining notes are on the crystal's structure and ground state.", "In a wide-gap oxide of Ti, V, Nb, Ta, Mo or W, the gap in r²SCAN is typically 0 to 15% below the measured edge of absorption, by our tests."], "caution": "Some of these results are doubtful; see the notes after them.", "values": {"stable_charges": null, "transition_levels": null, "formation_energy_with_fermi_level_at_valence_band_top_eV": null, "formation_energy_with_fermi_level_in_mid_gap_eV": null}, "structure": {"cell": {"a": 6.095, "c": 16.528}, "sites": [["Ba", "2a", 0, 0, 0.25], ["Ba", "2b", 0, 0, 0], ["Ba", "4f", "1/3", "2/3", 0.1336], ["Ta", "4f", "1/3", "2/3", 0.6596], ["O", "6h", 0.4738, 0.046, 0.25], ["O", "12i", 0.1089, 0.3562, 0.6084]], "relaxed_in": "r²SCAN", "starting_structure": "a calculated one from the Materials Project"}, "ground_state": {"method": "r²SCAN", "program": "our DFT code", "energy_above_hull_meV_per_atom": 0, "magnetic_order": "none"}, "notes_on_the_results": {"notes": ["Charges from +2 to −2 were calculated, in a supercell of 90 atoms whose images lie 10.6 Å apart. There, at one mean-value k-point, away from Γ, VASP relaxed 25 defect structures with PBEsol, and then, with r²SCAN, the best at each charge that the defect held. A relaxation stops, often at its first step in the second functional, once it is predicted to gain under 4 meV more in the first or 8 meV in the second, and that gain is counted. One that runs out of steps may have up to 50 meV left. The size correction (after Kumagai and Oba) uses a static permittivity of 13.6 to 18.7 by axis. Of three sites it is on the one that is lowest at a charge of −2, by 0.59 and 0.96 eV in PBEsol. Its other charges were started only there, and on another site its levels may differ.", "The band edges are HSE06's, by our DFT code, 5.6 eV apart. Aligned by the mean electrostatic potential, HSE06's valence-band top lies 0.73 eV below r²SCAN's, and its conduction-band bottom 0.30 eV above r²SCAN's, whose gap is 4.55 eV with the supercell's settings. These values leave out spin–orbit coupling, which hardly changes the ground state's gap. Unless it is said below, a deep level stays put while those edges move, so its depth changes by that edge's shift.", "The defect's levels aren't settled, since at a charge of +2 the whole cell rearranged. Started from the same rearrangement, the perfect supercell gains nothing that matters in PBEsol, so the rearrangement is the defect's own, and reaches too far for this cell.", "The study goes on without counting those runs of the defect, so none of the numbers below is settled. That leaves no calculated state at a charge of +2, though one there may be stable. It may lie far lower, so any formation energy below may be far too high, and any charge beyond those that were calculated is a guess. As the Fermi level rises through the gap, the defect's charge goes from 0 to −2. (0/−2) lies 1.45 eV above the valence-band top and 4.14 eV below the conduction-band bottom. It takes more than one electron at once, but there the charge −1 lies 0.10 eV higher, so near that a negative U isn't shown.", "At a charge of −2, its 6 nearest O (at first 2.66 to 2.79 Å away) move by 0.1 to 0.4 Å outwards. At a charge of 0, one O atom nearby moves 1.1 Å towards the site, and then has 1 O at 1.52 Å, while 3 other O atoms move 0.6 to 1.1 Å.", "Formation energy, not settled: 0.45 eV with the Fermi level in mid-gap (3.15 eV at the valence-band top and −5.14 eV at the conduction-band bottom), under the conditions of growth that favour the defect most, with a chemical potential, counted from the element at 0 K, of −4.70 eV for Ba, in equilibrium with O₂ gas at 1000 K and 1 bar and solid Ba₅Ta₄O₁₅ from the Materials Project. Under the conditions that favour it least, it costs 4.46 eV more. Where the energy is below zero, the defect would form until it had moved the Fermi level.", "At a charge of 0 the defect can capture an electron from the conduction-band bottom, which frees 4.05 eV. Its luminescence isn't settled, since its levels aren't, so these numbers are only for information. The atoms then move, by 5.8 amu^½ Å in mass-weighted distance, and give 3.55 eV to phonons, so the emission peaks at 0.50 eV. Of that relaxation, 0.21 eV is the correction for the cell's size, mostly for the ions' polarisation beyond it. The motion and its forces are only those within the cell. By the forces that set off that motion, the phonons' mean energy is 58 meV, and so the Huang–Rhys factor is 61. That makes the band 1.07 eV wide at half its height in the cold, and 1.19 eV at 300 K. The two states' parabolas cross 0.02 eV up, which is the classical barrier to capture without light. Any error in HSE06's gap passes into these energies. This capture is at the level (0/−1), 1.54 eV above the valence-band top and 4.05 eV below the conduction-band bottom. That isn't among the levels above, since the state at a charge of −1 misses being stable by 0.10 eV where it comes nearest. In that state, with one unpaired electron and 81% of the atoms' spin on two O, its 6 nearest O (at first 2.66 to 2.79 Å away) move by up to 0.6 Å outwards and 0.3 Å inwards.", "At a charge of +2, +1 and 0 at least one starting structure didn't settle, or rearranged the whole cell, and is left out. At a charge of 0 or above, the vacancy's holes can bond the anions around it in many ways. So further starting structures brought those anions together, or moved one towards the empty site. The most promising new structures, if any, were also relaxed in r²SCAN, and count where it finds them clearly lower. A still lower one isn't ruled out.", "These further numbers aren't settled. A state at a charge of +2 isn't counted, since the whole cell rearranged. If it is counted, then by r²SCAN's own states, at +2, 0, −1 and −2, (+2/0) lies 0.98 eV above the valence-band top.", "The remaining notes are on the crystal's structure and ground state.", "The crystal's relaxation began in space group P2_1/c with 60 atoms in the primitive cell, and ended within 0.03 Å of the higher symmetry of space group P6_3/m."]}, "run_times": {"this_property": ["Our DFT code, HSE06 single point with band energies (30 atoms, 18 k-points, bands at 1 k-point): 2.2 min on 16 vCPUs (AMD EPYC).", "Our DFT code, r²SCAN single point with band energies (30 atoms, 50 k-points, bands at 4 k-points): 20 s on 4 vCPUs (AMD EPYC).", "Our DFT code, r²SCAN DFPT Γ-point phonons, permittivity and Born charges with their ground state (30 atoms, 32 k-points, further k-points of its own for the field's response): 2.1 min on 16 vCPUs (AMD EPYC).", "pydefect, finite-size charge corrections, 20 runs: 2 to 3 s each on 4 vCPUs, summing to 46 s.", "Its runs, timed or not, include those on the perfect crystal, and any on an element, but not those behind its hull of competing phases."]}}